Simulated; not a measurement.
{"formula": "Cd2Sn2AsP3", "space_group": "C2", "property": "point defect", "of": {"defect": "O on As's site"}, "method": {"name": "HSE06 supercell at one k-point, with the atoms held where r²SCAN+rVV10 left them after a search in PBEsol, and corrected for its size", "program": "VASP 6.6.1, with our DFT code for the band gap and the permittivities, and pydefect 0.10.1 for the correction"}, "notes": ["Charges from +1 to −3 were calculated, in a supercell of 48 atoms whose images lie 11.1 Å apart. There, at one mean-value k-point, away from Γ, VASP relaxed 19 defect structures with PBEsol, and then, with r²SCAN+rVV10, the best at each charge that the defect held. A relaxation stops, often at its first step in the second functional, once it is predicted to gain under 4 meV more in the first or 8 meV in the second, and that gain is counted. One that runs out of steps may have up to 50 meV left. The size correction (after Kumagai and Oba) uses a static permittivity of 13.9 to 14.3 by axis.", "Only the nearest neighbours are listed, so longer bonds may be left out."], "caution": "Some of these results are doubtful; see the notes after them.", "values": {"host_band_gap_eV": 0.97, "stable_charges": [1, -1], "further_charges_may_be_stable": true, "transition_levels": [{"charges": "+1/-1", "above_valence_band_eV": 0.87, "below_conduction_band_eV": 0.1}]}, "structure": {"cell": {"a": 13.079, "b": 5.939, "c": 5.977, "beta": 116.97}, "sites": [["Cd", "4c", 0.1297, 0, 0.8697], ["Sn", "4c", 0.1256, 0.511, 0.3785], ["As", "2a", 0, 0.2561, 0], ["P", "2b", 0, 0.751, 0.5], ["P", "4c", 0.2505, 0.2596, 0.7409]], "relaxed_in": "r²SCAN+rVV10", "starting_structure": "a calculated one from the Open Quantum Materials Database"}, "ground_state": {"method": "r²SCAN+rVV10", "program": "our DFT code", "energy_above_hull_meV_per_atom": 2, "magnetic_order": "none"}, "notes_on_the_results": {"notes": ["VASP then ran HSE06 on three of the defect's structures and on the perfect cell, with the atoms held. Those are the states that were stable in r²SCAN or might become so, and the hybrid hasn't tested any other charge. The valence-band top is the perfect cell's highest level, moved by r²SCAN's step from its k-point to the true top, and the gap of 1.0 eV is HSE06's by our DFT code. These values leave out spin–orbit coupling, which narrows the ground state's gap by 0.02 eV.", "As the Fermi level rises through the gap, the defect's charge goes from +1 to −1. (+1/−1) lies 0.87 eV above the valence-band top and 0.10 eV below the conduction-band bottom. It takes more than one electron at once, but there the charge 0 lies 0.09 eV higher by a hydrogen-like estimate, so near that a negative U isn't shown.", "Counting from the valence-band top, the study from r²SCAN+rVV10's energies, in the same gap, has (+1/−1) at 0.76 eV.", "At a charge of +1, it has 2 Sn at 2.11 Å and 1 Cd at 2.81 Å, where As had 2 Sn at 2.60 Å and 2 Cd at 2.64 Å (of which 1 Cd is now 2.86 Å away), and lies 0.5 Å off the site. At a charge of −1, it has 2 Sn at 2.01 to 2.74 Å and 2 Cd at 2.31 Å, where As had 2 Sn at 2.60 Å and 2 Cd at 2.64 Å, and lies 0.7 Å off the site.", "The level (+1/−1) lies so near the conduction-band bottom that the charge −1 may not be stable.", "The remaining notes are on the crystal's structure and ground state.", "At its size, the gap in r²SCAN+rVV10 is typically 20 to 40% too narrow, by our tests, and can be under half the real one."], "on_the_method": {"known_error": "Twenty donors' levels were 0.13 eV from measured ones on average, but the eight deeper than 0.1 eV were 0.3 off and the worst 1.2."}}, "run_times": {"this_property": ["Our DFT code, r²SCAN single point, 2 runs (8 atoms): 12 s (48 k-points) and 27 s (200 k-points) on 4 vCPUs.", "Our DFT code, r²SCAN single point with band energies, 2 runs (8 atoms, 128 k-points): 17 s (bands at 5 k-points) and 34 s (bands at 194 k-points) on 4 vCPUs (Intel Xeon 6975P-C).", "Our DFT code, HSE06 single point (8 atoms, 75 k-points): 68 s on 16 vCPUs (AMD EPYC).", "Our DFT code, r²SCAN single point with band energies (8 atoms, 5×5×5 k-mesh, bands at 4 k-points): 10 s on 4 vCPUs (Intel Xeon 6975P-C).", "Our DFT code, r²SCAN DFPT Γ-point phonons, permittivity and Born charges with their ground state (8 atoms, 200 k-points, further k-points of its own for the field's response): 20 min on 4 vCPUs (Intel Xeon Platinum 8259CL).", "pydefect, finite-size charge corrections, 22 runs: 2 to 4 s each on 4 vCPUs, summing to 68 s.", "Its runs, timed or not, include those on the perfect crystal, and the semilocal search for the defect's structures."]}}